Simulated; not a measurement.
{"series": "Wet etching by water, with 3 further water molecules: Ga(OH)₂(H₂O) bound to a metal through O", "what_changes": "the group that leaves", "about": "These values are gathered from the members' own records, and the series may have further members that aren't given here. A pair of members is compared in the methods that have both. The methods disagree on it if two put it in opposite orders, each by more than any stated margin, and it's otherwise too close to tell if one is within that margin. Signs are counted likewise. A percentage is null where the mean size is within the margin. Agreement between methods doesn't show that they're right.", "quantities": [{"quantity": "the free-energy barrier at 25 °C, in kJ/mol, as the largest rise from the separate reactants, their complex or an intermediate", "methods_and_checks": ["Each cluster is a free molecule, whose name gives the bond that breaks after a dash, or as atoms 1 and 2 of its SMILES, and one step's rate isn't a film's etch rate. The functionals' values are def2-TZVPD single points by PySCF 2.15.1, in SMD water unless another continuum is named, on B3LYP-D4's structures, which a learned potential proposed, and with B3LYP-D4's vibrations. Any CCSD(T) is Psi4 1.11's DLPNO, with MP2's correction to the basis limit and ωB97M-V's solvation. The separate reactants are the cluster alone, and the etchant with its waters, each at 1 mol/L but for water, which is pure. Every method's barrier is along the path whose top is the lowest found by ωB97M-V, though it may start from a minimum beside that path, and every method's highest free energy is on that same path, which needn't be the lowest by the other methods. These calculations missed their check against measurements. ωB97M-V's barriers are 13 kJ/mol (17%) off on average for molecules in water, and order 49 of 53 clearly different pairs rightly, but its differences are about as far off as the measured ones are large. Against films' etch rates it's 27 kJ/mol (30%) off for Si, Ge and their compounds, and 44 (54%) too low for metals' oxides. It orders only 24 of 35 clear pairs of films rightly, and wrongly makes nitride faster than silica in dilute HF, and Ge slower than Si in H₂O₂.", "A metal starts with at most four neighbours here, fewer than it has in many solids, and so may react far more easily than its film. Its levels include its uptake of water, which is taken to be fast, so they aren't like for like with a nonmetal's. It can take up only the case's own few waters, which it shares with any second metal, so it may still have too few."], "members": [{"member": "Ga(OH)₂(H₂O)–OGa(OH)₂(H₂O)", "note": "Hydrolysis. The cluster's form has OH(Ga) and OH(Ga)(Ga) in place of the named form's O(Ga)(Ga) and OH₂(Ga), since none was found that is clearly lower by ωB97M-V.", "ωB97M-V": 31.3, "PBE0-D3(BJ)": 36.2, "r²SCAN-D4": 31.0, "LC-ωPBE-D3(BJ)": 35.3, "ωB97M-V in C-PCM": 26.2}, {"member": "Ga(OH)₂(H₂O)–OZn(OH)(H₂O)₂", "note": "Hydrolysis. The cluster's form has OH(Ga) and OH(Ga)(Zn) in place of the named form's O(Ga)(Zn) and OH₂(Ga), since none was found that is clearly lower by ωB97M-V.", "ωB97M-V": 29.4, "PBE0-D3(BJ)": 48.8, "r²SCAN-D4": 33.4, "LC-ωPBE-D3(BJ)": 39.2, "ωB97M-V in C-PCM": 34.6}, {"member": "Ga(OH)₂(H₂O)–OSn(OH)₃", "note": "Hydrolysis.", "ωB97M-V": 33.4, "PBE0-D3(BJ)": 29.9, "r²SCAN-D4": 32.6, "LC-ωPBE-D3(BJ)": 30.1, "ωB97M-V in C-PCM": 33.0}], "agreement": {"margin": 4.0, "all methods": {"on_each_member's_sign": {"agree": 3, "disagree": 0}, "on_each_pair's_order": {"agree": 0, "disagree": 1, "too_close_to_tell": 2}}, "PBE0-D3(BJ) against ωB97M-V": {"on_each_member's_sign": {"agree": 3, "disagree": 0}, "on_each_pair's_order": {"agree": 0, "disagree": 0, "too_close_to_tell": 3}, "mean_difference": 6.93, "mean_absolute_difference_as_percent_of_the_mean_size": 29.5, "mean_absolute_difference_in_changes_between_members_as_percent_of_their_mean_size": null}, "r²SCAN-D4 against ωB97M-V": {"on_each_member's_sign": {"agree": 3, "disagree": 0}, "on_each_pair's_order": {"agree": 0, "disagree": 0, "too_close_to_tell": 3}, "mean_difference": 0.967, "mean_absolute_difference_as_percent_of_the_mean_size": 5.4, "mean_absolute_difference_in_changes_between_members_as_percent_of_their_mean_size": null}, "LC-ωPBE-D3(BJ) against ωB97M-V": {"on_each_member's_sign": {"agree": 3, "disagree": 0}, "on_each_pair's_order": {"agree": 0, "disagree": 0, "too_close_to_tell": 3}, "mean_difference": 3.5, "mean_absolute_difference_as_percent_of_the_mean_size": 18.2, "mean_absolute_difference_in_changes_between_members_as_percent_of_their_mean_size": null}, "ωB97M-V in C-PCM against ωB97M-V": {"on_each_member's_sign": {"agree": 3, "disagree": 0}, "on_each_pair's_order": {"agree": 0, "disagree": 0, "too_close_to_tell": 3}, "mean_difference": -0.1, "mean_absolute_difference_as_percent_of_the_mean_size": 11.4, "mean_absolute_difference_in_changes_between_members_as_percent_of_their_mean_size": null}}}, {"quantity": "the path's highest free energy above the separate reactants at 25 °C, in kJ/mol", "methods_and_checks": ["Each cluster is a free molecule, whose name gives the bond that breaks after a dash, or as atoms 1 and 2 of its SMILES, and one step's rate isn't a film's etch rate. The functionals' values are def2-TZVPD single points by PySCF 2.15.1, in SMD water unless another continuum is named, on B3LYP-D4's structures, which a learned potential proposed, and with B3LYP-D4's vibrations. Any CCSD(T) is Psi4 1.11's DLPNO, with MP2's correction to the basis limit and ωB97M-V's solvation. The separate reactants are the cluster alone, and the etchant with its waters, each at 1 mol/L but for water, which is pure. Every method's barrier is along the path whose top is the lowest found by ωB97M-V, though it may start from a minimum beside that path, and every method's highest free energy is on that same path, which needn't be the lowest by the other methods. These calculations missed their check against measurements. ωB97M-V's barriers are 13 kJ/mol (17%) off on average for molecules in water, and order 49 of 53 clearly different pairs rightly, but its differences are about as far off as the measured ones are large. Against films' etch rates it's 27 kJ/mol (30%) off for Si, Ge and their compounds, and 44 (54%) too low for metals' oxides. It orders only 24 of 35 clear pairs of films rightly, and wrongly makes nitride faster than silica in dilute HF, and Ge slower than Si in H₂O₂.", "A metal starts with at most four neighbours here, fewer than it has in many solids, and so may react far more easily than its film. Its levels include its uptake of water, which is taken to be fast, so they aren't like for like with a nonmetal's. It can take up only the case's own few waters, which it shares with any second metal, so it may still have too few."], "members": [{"member": "Ga(OH)₂(H₂O)–OGa(OH)₂(H₂O)", "ωB97M-V": 26.4, "PBE0-D3(BJ)": 23.1, "r²SCAN-D4": 14.0, "LC-ωPBE-D3(BJ)": 30.1, "ωB97M-V in C-PCM": 14.0}, {"member": "Ga(OH)₂(H₂O)–OZn(OH)(H₂O)₂", "ωB97M-V": 25.8, "PBE0-D3(BJ)": 37.7, "r²SCAN-D4": 19.3, "LC-ωPBE-D3(BJ)": 36.9, "ωB97M-V in C-PCM": 23.0}, {"member": "Ga(OH)₂(H₂O)–OSn(OH)₃", "ωB97M-V": -39.0, "PBE0-D3(BJ)": -29.1, "r²SCAN-D4": -51.8, "LC-ωPBE-D3(BJ)": -35.8, "ωB97M-V in C-PCM": -48.5}], "agreement": {"margin": 4.0, "all methods": {"on_each_member's_sign": {"agree": 3, "disagree": 0}, "on_each_pair's_order": {"agree": 2, "disagree": 0, "too_close_to_tell": 1}}, "PBE0-D3(BJ) against ωB97M-V": {"on_each_member's_sign": {"agree": 3, "disagree": 0}, "on_each_pair's_order": {"agree": 2, "disagree": 0, "too_close_to_tell": 1}, "mean_difference": 6.17, "mean_absolute_difference_as_percent_of_the_mean_size": 27.5, "mean_absolute_difference_in_changes_between_members_as_percent_of_their_mean_size": 23.2}, "r²SCAN-D4 against ωB97M-V": {"on_each_member's_sign": {"agree": 3, "disagree": 0}, "on_each_pair's_order": {"agree": 2, "disagree": 0, "too_close_to_tell": 1}, "mean_difference": -10.6, "mean_absolute_difference_as_percent_of_the_mean_size": 34.8, "mean_absolute_difference_in_changes_between_members_as_percent_of_their_mean_size": 9.6}, "LC-ωPBE-D3(BJ) against ωB97M-V": {"on_each_member's_sign": {"agree": 3, "disagree": 0}, "on_each_pair's_order": {"agree": 2, "disagree": 0, "too_close_to_tell": 1}, "mean_difference": 6.0, "mean_absolute_difference_as_percent_of_the_mean_size": 19.7, "mean_absolute_difference_in_changes_between_members_as_percent_of_their_mean_size": 12.1}, "ωB97M-V in C-PCM against ωB97M-V": {"on_each_member's_sign": {"agree": 3, "disagree": 0}, "on_each_pair's_order": {"agree": 2, "disagree": 0, "too_close_to_tell": 1}, "mean_difference": -8.23, "mean_absolute_difference_as_percent_of_the_mean_size": 27.1, "mean_absolute_difference_in_changes_between_members_as_percent_of_their_mean_size": 14.7}}}, {"quantity": "the free energy of the whole reaction with the neutral reagent, between separate molecules with no explicit water at 25 °C, in kJ/mol", "methods_and_checks": ["Each cluster is a free molecule, whose name gives the bond that breaks after a dash, or as atoms 1 and 2 of its SMILES, and one step's rate isn't a film's etch rate. The functionals' values are def2-TZVPD single points by PySCF 2.15.1, in SMD water unless another continuum is named, on B3LYP-D4's structures, which a learned potential proposed, and with B3LYP-D4's vibrations. Any CCSD(T) is Psi4 1.11's DLPNO, with MP2's correction to the basis limit and ωB97M-V's solvation. The separate reactants are the cluster alone, and the etchant with its waters, each at 1 mol/L but for water, which is pure.", "Against eight measured equilibria, ωB97M-V's net reactions are 28 kJ/mol (109%) too favourable for the four in which HF replaces a borate's OH, and 6 (47%) off on average for the rest."], "members": [{"member": "Ga(OH)₂(H₂O)–OGa(OH)₂(H₂O)", "note": "The form of [OH][Ga]([OH])(<-[OH2])[O][Ga]([OH])([OH])<-[OH2] that is used has OH(Ga) and OH(Ga)(Ga) in place of the named form's O(Ga)(Ga) and OH₂(Ga), since none was found that is clearly lower by ωB97M-V.", "ωB97M-V": 36.5, "PBE0-D3(BJ)": 42.8, "r²SCAN-D4": 43.5, "LC-ωPBE-D3(BJ)": 40.7, "CCSD(T)": 33.5, "ωB97M-V in C-PCM": 45.7}, {"member": "Ga(OH)₂(H₂O)–OZn(OH)(H₂O)₂", "note": "The form of [OH][Zn](<-[OH2])(<-[OH2])[O][Ga]([OH])([OH])<-[OH2] that is used has OH(Ga) and OH(Ga)(Zn) in place of the named form's O(Ga)(Zn) and OH₂(Ga), since none was found that is clearly lower by ωB97M-V.", "ωB97M-V": 63.7, "PBE0-D3(BJ)": 70.6, "r²SCAN-D4": 71.0, "LC-ωPBE-D3(BJ)": 67.1, "CCSD(T)": 59.6, "ωB97M-V in C-PCM": 85.1}, {"member": "Ga(OH)₂(H₂O)–OSn(OH)₃", "ωB97M-V": -2.6, "PBE0-D3(BJ)": 0.6, "r²SCAN-D4": 1.3, "LC-ωPBE-D3(BJ)": -0.8, "CCSD(T)": -0.9, "ωB97M-V in C-PCM": 2.8}], "agreement": {"margin": 4.0, "all methods": {"on_each_member's_sign": {"agree": 2, "disagree": 0, "too_close_to_tell": 1}, "on_each_pair's_order": {"agree": 3, "disagree": 0}}, "PBE0-D3(BJ) against ωB97M-V": {"on_each_member's_sign": {"agree": 2, "disagree": 0, "too_close_to_tell": 1}, "on_each_pair's_order": {"agree": 3, "disagree": 0}, "mean_difference": 5.47, "mean_absolute_difference_as_percent_of_the_mean_size": 16.0, "mean_absolute_difference_in_changes_between_members_as_percent_of_their_mean_size": 5.6}, "r²SCAN-D4 against ωB97M-V": {"on_each_member's_sign": {"agree": 2, "disagree": 0, "too_close_to_tell": 1}, "on_each_pair's_order": {"agree": 3, "disagree": 0}, "mean_difference": 6.07, "mean_absolute_difference_as_percent_of_the_mean_size": 17.7, "mean_absolute_difference_in_changes_between_members_as_percent_of_their_mean_size": 5.1}, "LC-ωPBE-D3(BJ) against ωB97M-V": {"on_each_member's_sign": {"agree": 2, "disagree": 0, "too_close_to_tell": 1}, "on_each_pair's_order": {"agree": 3, "disagree": 0}, "mean_difference": 3.13, "mean_absolute_difference_as_percent_of_the_mean_size": 9.1, "mean_absolute_difference_in_changes_between_members_as_percent_of_their_mean_size": 3.6}, "CCSD(T) against ωB97M-V": {"on_each_member's_sign": {"agree": 2, "disagree": 0, "too_close_to_tell": 1}, "on_each_pair's_order": {"agree": 3, "disagree": 0}, "mean_difference": -1.8, "mean_absolute_difference_as_percent_of_the_mean_size": 8.6, "mean_absolute_difference_in_changes_between_members_as_percent_of_their_mean_size": 8.7}, "ωB97M-V in C-PCM against ωB97M-V": {"on_each_member's_sign": {"agree": 2, "disagree": 0, "too_close_to_tell": 1}, "on_each_pair's_order": {"agree": 3, "disagree": 0}, "mean_difference": 12.0, "mean_absolute_difference_as_percent_of_the_mean_size": 35.0, "mean_absolute_difference_in_changes_between_members_as_percent_of_their_mean_size": 24.1}}}]}